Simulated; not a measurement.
{"formula": "Cs2Pb2Te2Se", "space_group": "C2/m", "property": "electric field gradients and quadrupole couplings", "method": {"name": "r²SCAN+rVV10", "program": "dft", "known_error": "In our tests on 74 crystals, 83 quadrupole couplings of various elements lay typically 10% from the measured ones, and within 25% four times in five, though small ones can be far off."}, "notes": ["The gradients are for atoms at rest. Vzz is the tensor's principal value of largest size. A coupling is the size of eQVzz/h, for the isotope's tabulated quadrupole moment Q (Stone, IAEA, INDC(NDS)-0833, 2021).", "Spin–orbit coupling is left out, which can move the gradients at and beside Pb and Te. In our tests it moved some heavy elements' by next to nothing, and Bi's in Bi₂Se₃ by over half.", "We haven't compared a gradient at Pb with measurement, so the known error doesn't cover it.", "The remaining notes are on the crystal's structure and ground state.", "Without spin–orbit coupling, the gap in r²SCAN+rVV10 of a compound of Pb, Bi or Po can be far wider than the real one, as it is in PbTe and Bi₂Te₃.", "With spin–orbit coupling a gap in r²SCAN+rVV10 is usually too narrow, so it needn't be nearer the real one than the gap without."], "values": {"sites": {"Cs": {"Vzz_1e21_V_per_m2": -8.18, "asymmetry": 0.36, "Vzz_axis": "along b", "isotope": "133Cs", "quadrupole_coupling_size_MHz": 0.679, "highest_NQR_line_MHz": 0.143}, "Pb": {"Vzz_1e21_V_per_m2": 8.33, "asymmetry": 0.6}, "Te": {"Vzz_1e21_V_per_m2": -18.2, "asymmetry": 0.47}, "Se": {"Vzz_1e21_V_per_m2": 26.9, "asymmetry": 0.16}}}, "structure": {"cell": {"a": 15.085, "b": 5.712, "c": 8.272, "beta": 121.92}, "sites": [["Cs", "4i", 0.45, 0, 0.6924], ["Pb", "4i", 0.2084, 0, 0.1061], ["Te", "4i", 0.1863, 0, 0.7163], ["Se", "2a", 0, 0, 0]], "relaxed_in": "r²SCAN+rVV10", "starting_structure": "a calculated one from the Alexandria database"}, "ground_state": {"method": "r²SCAN+rVV10", "program": "dft", "energy_above_hull_meV_per_atom": 55, "magnetic_order": "none"}, "run_times": {"this_property": ["r²SCAN+rVV10 single point with electric field gradients (7 atoms, 135 k-points): 41 s on 4 vCPUs (Intel Xeon)."]}}